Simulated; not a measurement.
{"series": "Loss of Br from HfBrZ3 as a radical, in the gas", "what_changes": "the ligand Z, which stays", "about": "These values are gathered from the members' own records, and the series may have further members that aren't given here. A pair of members is compared in the methods that have both. The methods disagree on it if two put it in opposite orders, each by more than any stated margin, and it's otherwise too close to tell if one is within that margin. Signs are counted likewise. A percentage is null where the mean size is within the margin. Agreement between methods doesn't show that they're right.", "quantities": [{"quantity": "the reaction's enthalpy at 298 K, in kJ/mol", "methods_and_checks": ["Single points, in Gaussian bases, on PBE0-D3(BJ) structures, with shared vibrational and spin–orbit terms. CCSD(T) is in a triple-zeta basis, with MP2's correction to quadruple zeta. A member may never have been made. The check that follows covers only the members that are marked as within it. On 30 measured transition metals' bond enthalpies (nearly all to F, Cl or methyl, and none of them to Zr or Hf), ωB97M-V is off by a mean of 18 kJ/mol (4.8%), and passes the marks that were set beforehand."], "members": [{"member": "HfCl3Br (Z = Cl)", "ωB97M-V": 424.6, "PBE0-D3(BJ)": 431.2, "r²SCAN-D4": 436.9, "ωB97M(2)": 436.8, "CCSD(T)": 436.8}, {"member": "HfBr4 (Z = Br)", "ωB97M-V": 422.4, "PBE0-D3(BJ)": 430.9, "r²SCAN-D4": 435.8, "ωB97M(2)": 437.1, "CCSD(T)": 436.4}, {"member": "HfBr(NMe2)3 (Z = NMe2, dimethylamido)", "ωB97M-V": 477.9, "PBE0-D3(BJ)": 474.3, "r²SCAN-D4": 477.4, "ωB97M(2)": 487.3, "CCSD(T)": 484.8}, {"member": "HfBr(OMe)3 (Z = OMe, methoxo)", "ωB97M-V": 447.5, "PBE0-D3(BJ)": 446.5, "r²SCAN-D4": 450.3, "ωB97M(2)": 454.6, "CCSD(T)": 455.9}], "agreement": {"margin": 4.0, "all methods": {"on_each_member's_sign": {"agree": 4, "disagree": 0}, "on_each_pair's_order": {"agree": 5, "disagree": 0, "too_close_to_tell": 1}}, "PBE0-D3(BJ) against ωB97M-V": {"on_each_member's_sign": {"agree": 4, "disagree": 0}, "on_each_pair's_order": {"agree": 5, "disagree": 0, "too_close_to_tell": 1}, "mean_difference": 2.62, "mean_absolute_difference_as_percent_of_the_mean_size": 1.1, "mean_absolute_difference_in_changes_between_members_as_percent_of_their_mean_size": 23.2}, "r²SCAN-D4 against ωB97M-V": {"on_each_member's_sign": {"agree": 4, "disagree": 0}, "on_each_pair's_order": {"agree": 5, "disagree": 0, "too_close_to_tell": 1}, "mean_difference": 7.0, "mean_absolute_difference_as_percent_of_the_mean_size": 1.6, "mean_absolute_difference_in_changes_between_members_as_percent_of_their_mean_size": 27.0}, "ωB97M(2) against ωB97M-V": {"on_each_member's_sign": {"agree": 4, "disagree": 0}, "on_each_pair's_order": {"agree": 5, "disagree": 0, "too_close_to_tell": 1}, "mean_difference": 10.9, "mean_absolute_difference_as_percent_of_the_mean_size": 2.4, "mean_absolute_difference_in_changes_between_members_as_percent_of_their_mean_size": 13.5}, "CCSD(T) against ωB97M-V": {"on_each_member's_sign": {"agree": 4, "disagree": 0}, "on_each_pair's_order": {"agree": 5, "disagree": 0, "too_close_to_tell": 1}, "mean_difference": 10.4, "mean_absolute_difference_as_percent_of_the_mean_size": 2.3, "mean_absolute_difference_in_changes_between_members_as_percent_of_their_mean_size": 13.3}}}, {"quantity": "the length of the bond that breaks, in Å", "methods_and_checks": ["Relaxed in PBE0-D3(BJ), in the DFT code. On 33 measured gas-phase bond lengths, PBE0-D3(BJ) is off by a mean of 0.009 Å (0.5%), and passes the marks that were set beforehand."], "members": [{"member": "HfCl3Br (Z = Cl)", "PBE0-D3(BJ)": 2.453}, {"member": "HfBr4 (Z = Br)", "PBE0-D3(BJ)": 2.449}, {"member": "HfBr(NMe2)3 (Z = NMe2, dimethylamido)", "PBE0-D3(BJ)": 2.546}, {"member": "HfBr(OMe)3 (Z = OMe, methoxo)", "PBE0-D3(BJ)": 2.526}]}]}